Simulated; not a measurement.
{"film": "amorphous Ga–Zn oxide (Ga:Zn = 5:1)", "defect": "one added H", "series": "Added H atoms in amorphous Ga–Zn oxide (Ga:Zn = 5:1), from site to site", "method": "Plane-wave PAW DFT in our DFT code, at the one k-point (¼, ¼, ¼) and at the film's own fixed lattice. r²SCAN found the structures, with the middle of a smooth cutoff at 330 eV in the searches and then at 540 eV. HSE06, DD-PBE0 and HISS are single points at those structures, at 510 eV. DD-PBE0 has 1/ε∞ = 0.309 of exact exchange, by the film's calculated ε∞, and HISS is a double range-separated hybrid. An even number of electrons was relaxed without spin, and then tested for a lower magnetic state in r²SCAN, but in the hybrids only at saddles with a narrow gap. \"HSE06, relaxed\" is no single point, but has each structure converged again in HSE06. At each charge DFT relaxed starting structures about the site, and for a full shell that stayed there a learned potential proposed more. The lowest form at the site was taken, which needn't be the lowest in the cell. Where hops were searched, it then settled, step by step, into any lower minimum that it reaches with its electrons kept, either over less than 0.2 eV or, if that minimum is no hop away, by a way no higher than its lowest hop. Values are for the settled form unless they say otherwise. H was searched throughout one sphere, of radius 3.5 Å about an O, so its forms lie at different places. At +1 it's a hydroxyl. At −1 it was searched as H⁻ on metal, and separately as a hydroxyl beside two electrons that metals trap within 4.2 Å of the H, and a level takes the lower of those in each method unless it says otherwise. That second search mostly began by drawing two metals together as the O between them made way. It had no learned potential, hops or settling, so how fast its form arises is unknown, and charge 0 wasn't started from it. A hop moves an O or H by over 1.5 Å to another site, or changes what an H is bonded to. It keeps any trapped electrons at every minimum and saddle on its way, and in r²SCAN has a barrier back of at least 0.15 eV. Its barrier is r²SCAN's highest saddle over the start, with no zero-point energy or correction for images. Where it has several, those within 0.1 eV of that one were tested too, and some lower ones, as where its prefactor is large. Its rate adds the waiting time over any of them that lengthens the wait by a quarter or more in some method. An untested one may still be the slowest. A rate is along that one way, and counts no time in any minimum but the start. A hop's end may fall further. A single hop may be undone, so these aren't the activation energies of diffusion. Climbing-image nudged elastic bands (NEBs) ran towards the likeliest neighbouring minima. A saddle was sought at each hump, and any that converged was relaxed down both sides, until saddles, or NEBs with no hump, joined the two ends, or a few rounds had run. The lowest hops found are given, with each sort of end in turn. Rates are from harmonic transition-state theory with quantum modes and no thermal expansion, times Skodje and Truhlar's tunnelling factor for a parabolic barrier. A prefactor is one saddle's rate divided by exp(−barrier/kT), so it includes the zero-point energy, which the barrier leaves out. Every method's rate has r²SCAN's prefactor, in which any other mode within 15 cm⁻¹ of zero counts as 15. The modes are the whole cell's, at the lower cutoff. Structures and charges are r²SCAN's. In, Ga and Zn count as bonded to O within 2.65, 2.35 and 2.5 Å, and to H within 2.45, 2.2 and 2.25. A bond to O is broken or made if it passes that by 0.15 Å on both sides. Coordinates are in Å from the O, the vacant site, the H or the middle of two H.", "film's_making": "The film is modelled by 8 cubic, periodic and stoichiometric cells of 174 atoms, with no surface and no hydrogen of their own. A learned potential cooled each from a melt, at 10 K/ps from 1,900 to 700 K, at no pressure. r²SCAN relaxed the cells to zero pressure, though a cube keeps a shear stress of about 1 GPa, and aged them: it put a vacancy (neutral, and +2) or a proton at each O, or a hydride beside each metal atom, relaxed, undid that and relaxed again, and kept any form that was over 0.04 eV lower with no O–O or metal–metal bond. A wider search can still find lower ones. A sputtered or ALD film isn't made so, and its structure may differ.", "known_errors": "At 34 sites r²SCAN's search was repeated with twice the effort and another seed. Of their 50 lowest barriers, 37 stayed within 0.05 eV. The rest moved by a median of 24%, and three several-fold, mostly as the defect began in another form. At the full cutoff and with opposite finite differences, 12 hops' r²SCAN prefactors moved by 0.08 of a decade (root mean square; 20%), but the harmonic approximation itself wasn't tested. Converged again in cells eight times as large, in r²SCAN at the lower cutoff, 61 barriers moved by 0.10 eV (root mean square; 12% of their mean), and most where the defect rearranges the film widely. Nine more had saddles whose filled level lay over r²SCAN's conduction edge or within 0.3 eV of it, and at least four of those ionised. Even with their electrons kept at the defect, the nine fell by 25% on average (17% in HSE06 at those structures), and two by over 75%. At the same structures, 31 r²SCAN barriers differed in VASP by 0.05 eV (root mean square; 6%). Against the RPA at the same structures, 36 barriers of defects with H were on average 12% lower in r²SCAN, and 7 to 8% in HSE06 and DD-PBE0, while HISS's scattered by 12%. For 24 of bare vacancies, the root mean square difference was 5% in HSE06 and DD-PBE0, 10% in r²SCAN and 14% in HISS. ", "lab_check": "We found no measurement of single hops in a film, or of H⁻'s, so only H⁺'s long-range diffusion was tested. For H⁺ in crystalline In₂O₃, HSE06's diffusivity at 450 °C was 6 times the measured one, within our bar of 30 times, but its activation energy was 44% (0.21 eV) too high, which misses our bar of 25%. In amorphous InGaZnO₄, HSE06's diffusivity (a geometric mean of eight cells) was off from four measured ones by a factor of 12 (from the logarithms' root mean square), within the bar of 30, being about 12 times too low at 100 °C and 19 times too high at 400. Its activation energy was 54% (0.44 eV) over the slope through those four, which misses the bar of 25%, and the other methods' were 46 to 68% over. The search was widened after the first comparison, in which HSE06 had a factor of 14 and 61%. The four are from one study, by way of a later paper's figure, of films rich in H whose ratio we took to be 1:1:1, and don't lie on one line: deuterium's slope up to 200 °C is 0.89 eV, and H's from 300 °C is 1.29. In crystalline ZnO, where we set no bar as measured slopes disagree, HSE06's diffusivity at 300 °C was about 85 times two measured ones, which traps may lower. Models of films' anneals and transistors' drift that were built on like calculations have missed their tests against measurements.", "cell": {"atoms": "Ga60 Zn12 O102", "side_Å": 12.86, "film's_density_g/cm³": 5.2}, "site": "cell 7, site 93, an O that was chosen at random, apart from its cell's others", "charges": [{"charge": "+1", "start": {"hydrogen_is": "a hydroxyl", "hydrogen": [{"nearest_O_Å": 0.997, "next_O_Å": 1.71, "between_those_O_Å": 2.69, "nearest_O's_metals": "Ga at 1.86 Å (5 O), Ga at 1.94 Å (5 O)", "Bader_charge_e": 0.63}]}, "search": "17 relaxations at neighbouring places, 20 NEBs and 26 saddles", "hops": [{"hop": "the proton moves to another O", "saddles_on_the_way": 1, "H_moves_Å": [1.27], "film's_change": {"furthest_move": "O by 0.69 Å", "move_over_0.5_Å": "1 O", "bonds_made": "1 Ga–O"}, "saddle": {"its_unstable_mode_moves_most": "H", "hydrogen": [{"nearest_O_Å": 0.994, "next_O_Å": 1.88, "between_those_O_Å": 2.79, "nearest_O's_metals": "Ga at 1.83 Å (4 O), Ga at 1.91 Å (4 O)", "Bader_charge_e": 0.65}], "atoms_within_3.5_Å_of_the_moving_H_xyz": "H 0.00 0.00 0.00; O 0.27 -0.54 0.79; O 0.25 1.48 -1.13; O -1.95 0.16 -0.84; Ga 1.22 0.60 1.87; Ga 0.31 -2.45 0.74; Ga -0.78 0.63 -2.40; Ga 1.89 2.07 -0.90; Ga -2.70 -1.19 0.08; O 2.00 1.94 0.98; O -1.48 -2.61 0.14; O 0.57 -0.60 -3.11; O 0.15 1.56 3.04; Ga -2.76 1.81 -0.89; O 1.64 -3.02 -0.33; O 2.93 0.73 -1.76", "imaginary_wavenumber_cm⁻¹": 134}, "end": {"hydrogen_is": "a hydroxyl", "hydrogen": [{"nearest_O_Å": 1.01, "next_O_Å": 1.57, "between_those_O_Å": 2.57, "nearest_O's_metals": "Ga at 1.83 Å (4 O), Ga at 1.91 Å (4 O)", "Bader_charge_e": 0.65}]}, "end_over_the_start_eV": {"r²SCAN": 0.04, "HSE06": 0.05, "DD-PBE0": 0.06, "HISS": 0.05, "HSE06, relaxed": 0.06}, "barrier_eV": {"r²SCAN": 0.29, "HSE06": 0.3, "DD-PBE0": 0.3, "HISS": 0.27, "HSE06, relaxed": 0.31}, "barrier's_range_across_methods": {"eV": 0.04, "percent_of_their_mean": 14}, "zero-point_change_eV": -0.02, "rates": {"100 °C": {"prefactor_THz": 2.3, "log10_of_the_rate_per_second": {"r²SCAN": 8.4, "HSE06": 8.3, "DD-PBE0": 8.3, "HISS": 8.7, "HSE06, relaxed": 8.2}, "range_in_decades": 0.6, "H's_rate_over_D's": 1.2}, "250 °C": {"prefactor_THz": 2.1, "log10_of_the_rate_per_second": {"r²SCAN": 9.5, "HSE06": 9.4, "DD-PBE0": 9.4, "HISS": 9.7, "HSE06, relaxed": 9.3}, "range_in_decades": 0.4, "H's_rate_over_D's": 1.1}, "400 °C": {"prefactor_THz": 2.1, "log10_of_the_rate_per_second": {"r²SCAN": 10.1, "HSE06": 10.0, "DD-PBE0": 10.1, "HISS": 10.3, "HSE06, relaxed": 10.0}, "range_in_decades": 0.3, "H's_rate_over_D's": 1.1}}}, {"hop": "the proton moves to another O", "saddles_on_the_way": 1, "at_the_highest": "H turns on its O", "H_moves_Å": [3.39], "film's_change": {"furthest_move": "O by 0.86 Å", "move_over_0.5_Å": "1 O"}, "saddle": {"its_unstable_mode_moves_most": "H", "hydrogen": [{"nearest_O_Å": 0.96, "next_O_Å": 2.28, "between_those_O_Å": 2.64, "nearest_O's_metals": "Ga at 1.86 Å (5 O), Ga at 1.92 Å (5 O)", "Bader_charge_e": 0.56}], "atoms_within_3.5_Å_of_the_moving_H_xyz": "H 0.00 0.00 0.00; O 0.33 -0.90 0.05; Ga -1.49 1.48 -0.51; Ga 2.04 -0.57 0.69; O -1.99 -0.30 -1.08; O 0.11 1.49 -1.72; Ga -0.96 -1.93 -0.94; O -0.20 2.28 0.59; O 2.38 1.19 0.24; Ga 1.32 2.46 -0.61; O -2.65 0.97 1.08; O 1.70 -0.62 2.53; Ga -3.03 -0.68 0.47; O -2.10 -2.26 0.58; O 2.78 -1.98 -0.30", "imaginary_wavenumber_cm⁻¹": 530}, "end": {"hydrogen_is": "a hydroxyl", "hydrogen": [{"nearest_O_Å": 1.014, "next_O_Å": 1.55, "between_those_O_Å": 2.48, "nearest_O's_metals": "Ga at 1.89 Å (4 O), Ga at 2.02 Å (5 O), Ga at 2.34 Å (5 O)", "Bader_charge_e": 0.63}]}, "end_over_the_start_eV": {"r²SCAN": 0.18, "HSE06": 0.19, "DD-PBE0": 0.21, "HISS": 0.23, "HSE06, relaxed": 0.2}, "barrier_eV": {"r²SCAN": 0.5, "HSE06": 0.5, "DD-PBE0": 0.49, "HISS": 0.49, "HSE06, relaxed": 0.51}, "barrier's_range_across_methods": {"eV": 0.03, "percent_of_their_mean": 5}, "zero-point_change_eV": 0.0, "rates": {"100 °C": {"prefactor_THz": 4.4, "log10_of_the_rate_per_second": {"r²SCAN": 5.9, "HSE06": 5.9, "DD-PBE0": 6.0, "HISS": 6.1, "HSE06, relaxed": 5.7}, "range_in_decades": 0.3, "H's_rate_over_D's": 1.4}, "250 °C": {"prefactor_THz": 4.8, "log10_of_the_rate_per_second": {"r²SCAN": 7.9, "HSE06": 7.8, "DD-PBE0": 8.0, "HISS": 8.0, "HSE06, relaxed": 7.7}, "range_in_decades": 0.2, "H's_rate_over_D's": 1.3}, "400 °C": {"prefactor_THz": 5.2, "log10_of_the_rate_per_second": {"r²SCAN": 9.0, "HSE06": 9.0, "DD-PBE0": 9.1, "HISS": 9.1, "HSE06, relaxed": 8.9}, "range_in_decades": 0.2, "H's_rate_over_D's": 1.3}}}, {"hop": "the proton moves to another O", "saddles_on_the_way": 3, "H_moves_Å": [3.49], "film's_change": {"furthest_move": "Ga by 1.26 Å", "move_over_0.5_Å": "1 Ga and 3 O", "bonds_broken": "1 Ga–O", "bonds_made": "1 Ga–O"}, "saddle": {"its_unstable_mode_moves_most": "H", "hydrogen": [{"nearest_O_Å": 0.981, "next_O_Å": 1.89, "between_those_O_Å": 2.65, "nearest_O's_metals": "Ga at 1.87 Å (5 O), Ga at 1.87 Å (5 O)", "Bader_charge_e": 0.65}], "atoms_within_3.5_Å_of_the_moving_H_xyz": "H 0.00 0.00 0.00; O 0.52 -0.53 0.64; O -1.85 0.34 -0.15; O 0.41 1.91 -0.86; Ga -1.21 1.98 0.42; Ga -0.27 -2.22 0.80; Ga 2.17 -0.02 1.35; Ga -2.61 -0.17 1.42; Ga 0.20 1.56 -2.65; O -1.79 -1.77 1.81; O 0.06 -0.16 -3.13; O 0.08 2.89 1.41; O 0.86 -3.13 -0.45; O 2.64 1.70 1.02; O -1.57 -2.90 -0.57; Ga 1.57 2.97 0.19; O 3.06 -1.41 0.45; O -2.23 1.45 2.15", "imaginary_wavenumber_cm⁻¹": 187}, "end": {"hydrogen_is": "a hydroxyl", "hydrogen": [{"nearest_O_Å": 0.967, "next_O_Å": 2.3, "between_those_O_Å": 3.04, "nearest_O's_metals": "Ga at 1.90 Å (4 O), Ga at 2.00 Å (6 O)", "Bader_charge_e": 0.61}]}, "end_over_the_start_eV": {"r²SCAN": 0.19, "HSE06": 0.24, "DD-PBE0": 0.27, "HISS": 0.26, "HSE06, relaxed": 0.25}, "barrier_eV": {"r²SCAN": 0.68, "HSE06": 0.7, "DD-PBE0": 0.69, "HISS": 0.68, "HSE06, relaxed": 0.71}, "barrier's_range_across_methods": {"eV": 0.04, "percent_of_their_mean": 5}, "zero-point_change_eV": -0.02, "other_saddles_that_slow_it": [{"over_r²SCAN's_highest_eV": {"r²SCAN": -0.02, "HSE06": -0.02, "DD-PBE0": -0.01, "HISS": 0.01}, "imaginary_wavenumber_cm⁻¹": 78, "zero-point_change_eV": -0.01, "prefactor_THz": {"100 °C": 1.0, "250 °C": 0.98, "400 °C": 0.95}}], "rates": {"100 °C": {"prefactor_THz": 1.6, "log10_of_the_rate_per_second": {"r²SCAN": 2.8, "HSE06": 2.5, "DD-PBE0": 2.5, "HISS": 2.6, "HSE06, relaxed": 2.3}, "range_in_decades": 0.4, "H's_rate_over_D's": 1.1}, "250 °C": {"prefactor_THz": 1.5, "log10_of_the_rate_per_second": {"r²SCAN": 5.3, "HSE06": 5.1, "DD-PBE0": 5.1, "HISS": 5.2, "HSE06, relaxed": 5.0}, "range_in_decades": 0.3, "H's_rate_over_D's": 1.1}, "400 °C": {"prefactor_THz": 1.5, "log10_of_the_rate_per_second": {"r²SCAN": 6.8, "HSE06": 6.6, "DD-PBE0": 6.6, "HISS": 6.6, "HSE06, relaxed": 6.5}, "range_in_decades": 0.2, "H's_rate_over_D's": 1.1}}, "notes": ["Its rates, and H's over D's (in r²SCAN), count the other saddle given too, while the barrier and the prefactor beside them are those of r²SCAN's highest alone. A height over it is from single points at both saddles, as the search left them, with spin tested only at a narrow gap. Relaxed HSE06 takes HSE06's."]}]}, {"charge": "−1", "start": {"hydrogen_is": "H on metal", "hydrogen": [{"nearest_O_Å": 2.445, "its_metals": "Ga at 1.68 Å (4 O), Ga at 1.81 Å (4 O)", "Bader_charge_e": -0.47}]}, "search": "43 relaxations at neighbouring places, 24 NEBs and 28 saddles", "hops": [{"hop": "H moves among the metals", "saddles_on_the_way": 2, "H_moves_Å": [2.48], "film's_change": {"furthest_move": "O by 1.53 Å", "move_over_0.5_Å": "2 O and 2 Ga", "bonds_broken": "2 Ga–O", "bonds_made": "3 Ga–O"}, "saddle": {"its_unstable_mode_moves_most": "H", "hydrogen": [{"nearest_O_Å": 2.501, "its_metals": "Ga at 1.65 Å (4 O), Zn at 2.25 Å (4 O)", "Bader_charge_e": -0.48}], "atoms_within_3.5_Å_of_the_moving_H_xyz": "H 0.00 0.00 0.00; Ga 0.64 0.61 -1.40; Zn 1.68 -1.44 0.41; O 1.57 1.92 -0.36; O 0.13 -2.15 1.30; O -1.06 0.56 -2.25; O 2.00 -0.74 -1.43; Ga -2.33 1.62 -1.04; O -1.56 0.26 2.58; Ga -1.19 -1.49 2.35; Ga 0.37 3.06 0.54; O -1.26 2.88 -0.17; O -1.82 -2.36 -1.11; O 2.80 -0.11 1.65; Ga -2.10 -1.00 -2.34; Ga 2.93 1.49 0.79", "imaginary_wavenumber_cm⁻¹": 105}, "end": {"hydrogen_is": "H on metal", "hydrogen": [{"nearest_O_Å": 2.506, "its_metals": "Ga at 1.61 Å (4 O)", "Bader_charge_e": -0.45}]}, "end_over_the_start_eV": {"r²SCAN": 0.41, "HSE06": 0.33, "DD-PBE0": 0.31, "HISS": 0.28, "HSE06, relaxed": 0.34}, "barrier_eV": {"r²SCAN": 1.19, "HSE06": 1.15, "DD-PBE0": 1.14, "HISS": 1.12, "HSE06, relaxed": 1.16}, "barrier's_range_across_methods": {"eV": 0.07, "percent_of_their_mean": 6}, "zero-point_change_eV": -0.01, "rates": {"100 °C": {"prefactor_THz": 29.0, "log10_of_the_rate_per_second": {"r²SCAN": -2.6, "HSE06": -2.1, "DD-PBE0": -2.0, "HISS": -1.6, "HSE06, relaxed": -2.2}, "range_in_decades": 0.9, "H's_rate_over_D's": 1.1}, "250 °C": {"prefactor_THz": 30.0, "log10_of_the_rate_per_second": {"r²SCAN": 2.0, "HSE06": 2.4, "DD-PBE0": 2.5, "HISS": 2.7, "HSE06, relaxed": 2.3}, "range_in_decades": 0.7, "H's_rate_over_D's": 1.1}, "400 °C": {"prefactor_THz": 31.0, "log10_of_the_rate_per_second": {"r²SCAN": 4.6, "HSE06": 4.9, "DD-PBE0": 4.9, "HISS": 5.1, "HSE06, relaxed": 4.8}, "range_in_decades": 0.5, "H's_rate_over_D's": 1.1}}}, {"hop": "H moves among the metals", "saddles_on_the_way": 3, "H_moves_Å": [2.94], "film's_change": {"furthest_move": "O by 1.86 Å", "move_over_0.5_Å": "1 O", "bonds_broken": "1 Ga–O", "bonds_made": "1 Ga–O"}, "saddle": {"its_unstable_mode_moves_most": "H", "hydrogen": [{"nearest_O_Å": 2.321, "its_metals": "Ga at 1.84 Å (5 O), Ga at 1.96 Å (4 O)", "Bader_charge_e": -0.5}], "atoms_within_3.5_Å_of_the_moving_H_xyz": "H 0.00 0.00 0.00; Ga -0.70 0.02 1.71; Ga 1.22 0.22 -1.52; O 0.04 1.64 -1.64; O 0.66 -1.52 1.71; O -1.77 -1.42 0.96; O 2.49 0.33 -0.01; Zn -1.78 0.40 -1.80; O -0.09 -0.56 -2.69; Ga -0.43 -2.66 0.71; Ga 2.33 -0.97 1.31; O -2.02 1.51 1.66; O 0.22 1.32 2.74; Ga 0.26 3.18 -0.81; O -0.21 -3.23 -1.01; O -2.35 -1.58 -1.90", "imaginary_wavenumber_cm⁻¹": 227}, "end": {"hydrogen_is": "H on metal", "hydrogen": [{"nearest_O_Å": 2.384, "its_metals": "Ga at 1.60 Å (4 O)", "Bader_charge_e": -0.49}]}, "end_over_the_start_eV": {"r²SCAN": 0.15, "HSE06": 0.06, "DD-PBE0": 0.03, "HISS": -0.05, "HSE06, relaxed": 0.06}, "barrier_eV": {"r²SCAN": 1.37, "HSE06": 1.27, "DD-PBE0": 1.24, "HISS": 1.17, "HSE06, relaxed": 1.28}, "barrier's_range_across_methods": {"eV": 0.2, "percent_of_their_mean": 16}, "zero-point_change_eV": -0.01, "rates": {"100 °C": {"prefactor_THz": 13.0, "log10_of_the_rate_per_second": {"r²SCAN": -5.3, "HSE06": -4.1, "DD-PBE0": -3.6, "HISS": -2.7, "HSE06, relaxed": -4.2}, "range_in_decades": 2.7, "H's_rate_over_D's": 1.5}, "250 °C": {"prefactor_THz": 13.0, "log10_of_the_rate_per_second": {"r²SCAN": -0.1, "HSE06": 0.8, "DD-PBE0": 1.2, "HISS": 1.9, "HSE06, relaxed": 0.8}, "range_in_decades": 1.9, "H's_rate_over_D's": 1.3}, "400 °C": {"prefactor_THz": 13.0, "log10_of_the_rate_per_second": {"r²SCAN": 2.9, "HSE06": 3.6, "DD-PBE0": 3.8, "HISS": 4.4, "HSE06, relaxed": 3.5}, "range_in_decades": 1.5, "H's_rate_over_D's": 1.2}}}]}], "note_on_the_runs": "A run of rough relaxations has up to four, with the time of all and the steps of the longest.", "run_times": ["rough r²SCAN relaxations of a search, in our DFT code, 17 runs (175 atoms): 186 to 874 s each on 4 vCPUs (AMD EPYC, Intel Xeon).", "rough r²SCAN bands, with their saddles and descents, in our DFT code, 44 runs (175 atoms): 344 to 3,603 s each on 4 vCPUs (AMD EPYC, Intel Xeon).", "r²SCAN saddle search and single point, in our DFT code, 5 runs (175 atoms): 278 to 1,086 s each on 8 vCPUs (Intel Xeon).", "single points in HSE06, DD-PBE0, HISS, with the search for lower states, in our DFT code, 10 runs (175 atoms): 38 to 69 s each on one H100.", "HSE06 saddle search and single point, in our DFT code, 5 runs (175 atoms): 25 to 28 s each on one H100.", "r²SCAN relaxation and single point, in our DFT code, 5 runs (175 atoms): 150 to 450 s each on 8 vCPUs (AMD EPYC, Intel Xeon).", "HSE06 relaxation and single point, in our DFT code, 5 runs (175 atoms): 22 s each on one H100.", "the whole cell's rough r²SCAN force constants, by finite differences, in our DFT code, 9 runs (175 atoms): 174 to 233 s each on one H100.", "single points in r²SCAN, HSE06, DD-PBE0, HISS, with the search for lower states, in our DFT code, 4 runs (175 atoms): 44 to 66 s each on one H100."]}